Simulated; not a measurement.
{"formula": "V2MoMn3", "space_group": "P4/mmm", "property": "plasma frequency and Fermi velocity", "method": {"name": "r²SCAN", "program": "The DFT code and BoltzTraP2 26.3.1", "known_error": "In our tests on 28 metals, its plasma frequencies missed the measured ones by 13% in the median and were mostly too high, most of all in the magnets Fe and FeSn, at 1.7 and 2.6 times the measured."}, "notes": ["BoltzTraP2 interpolated the bands from 576 irreducible k-points. The sums over the Fermi surface are at 300 K, without spin–orbit coupling. The plasma frequency is Drude's, unscreened. All electrons are taken to have one mean free path λ, which isn't calculated. Correlations that make electrons heavier are left out.", "These are the figures of the magnetic order that is given, and can change much with that order.", "The remaining notes are on the crystal's structure and ground state.", "r²SCAN can give a metal moments that are too large, or that the real one lacks, and can choose the wrong order.", "r²SCAN's large moments on V made several metals' volumes over 5% too large in our tests."], "values": {"plasma_frequency_eV": 4.54, "rms_fermi_velocity_1e5_m_per_s": 3.54, "resistivity_times_mean_free_path_1e-16_ohm_m2": 9.34, "lowest_plasma_frequency_eV": 4.08, "highest_plasma_frequency_eV": 4.76, "resistivity_times_mean_free_path_along_best_axis_1e-16_ohm_m2": 8.56, "resistivity_times_mean_free_path_along_worst_axis_1e-16_ohm_m2": 11.4, "spin_polarisation_of_current_percent": 14}, "structure": {"cell": {"a": 2.971, "c": 9.171}, "sites": [["V", "2g", 0, 0, 0.3364], ["Mo", "1a", 0, 0, 0], ["Mn", "1d", 0.5, 0.5, 0.5], ["Mn", "2h", 0.5, 0.5, 0.1751]], "relaxed_in": "r²SCAN", "starting_structure": "a calculated one from the Alexandria database"}, "ground_state": {"method": "r²SCAN", "program": "dft", "energy_above_hull_meV_per_atom": 88, "magnetic_order": "ferrimagnetic"}, "notes_on_the_results": {"notes": ["The plasma frequency is 4.76 eV in the ab plane and 4.08 along c, with a root mean square of 4.54.", "The resistivity times λ is 8.56 × 10⁻¹⁶ Ω m² in the ab plane and 11.4 along c, with a harmonic mean of 9.34.", "The mean plasma frequency is 3.43 eV for the majority spin and 2.97 eV for the minority spin, which add in squares. In these sums the two spins have 0.52 and 0.33 states per eV and atom, with root-mean-square velocities of 3.42 and 3.72 × 10⁵ m/s. With one relaxation time, the current's spin polarisation is 14%, in favour of the majority spin."]}, "run_times": {"this_property": ["r²SCAN single point with band energies (6 atoms, 1,152 k-points, bands at 98 k-points, spin-polarised): 25 s on 4 vCPUs (Intel Xeon).", "r²SCAN single point with band energies, 4 runs (6 atoms, 1,152 k-points, spin-polarised): from 14 s (bands at 234 k-points) to 17 s (bands at 320 k-points) on 16 vCPUs (AMD EPYC), summing to 61 s.", "BoltzTraP2, band interpolation and Boltzmann transport, 3 runs (6 atoms): from 6 s (12 bands, 98 irreducible k-points) to 12 s (13 bands, 576 irreducible k-points) on 4 vCPUs (AMD EPYC), summing to 25 s.", "Together these used 20 vCPU-minutes."]}}